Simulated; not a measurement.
{"formula": "Ni6SnSe2", "space_group": "I4mm", "property": "electric field gradients and quadrupole couplings", "method": {"name": "r²SCAN", "program": "our DFT code", "known_error": "In our tests on 74 crystals, none a known magnet or with a U, 83 quadrupole couplings lay typically 10% from the measured ones, but small ones can be far off, and in four salts with nearly degenerate d orbitals Fe's Mössbauer splittings were mostly 1.6 to 3 times too large."}, "notes": ["The gradients are for atoms at rest. Vzz is the tensor's principal value of largest size. A coupling is the size of eQVzz/h, for the isotope's tabulated quadrupole moment Q (Stone, IAEA, INDC(NDS)-0833, 2021). A site's number counts its element's sites in the structure's order.", "Spin–orbit coupling is left out, which can move the gradients at and beside Sn. In our tests it moved some heavy elements' by next to nothing, and Bi's in Bi₂Se₃ by over half.", "The gradient at Ni1, Ni2, Ni3 and Ni4 is less sure than the known error says. In our repeats of gradients over 0.3 × 10²¹ V/m² that passed our other checks, our DFT code's and VASP's sizes differed by over a quarter at 17 of 48 sites of Ni and 12 of 44 of Ir, against 4% of all others."], "caution": "Some of these results are doubtful; see the notes after them.", "values": {"sites": {"Ni1": {"Vzz_1e21_V_per_m2": -2.89, "asymmetry": 0.01, "Vzz_axis": "along c", "isotope": "61Ni", "quadrupole_coupling_size_MHz": 11.3, "highest_NQR_line_MHz": 5.66}, "Ni2": {"Vzz_1e21_V_per_m2": -5.73, "asymmetry": 0.0, "Vzz_axis": "along c (towards a neighbouring Se)", "isotope": "61Ni", "quadrupole_coupling_size_MHz": 22.5, "highest_NQR_line_MHz": 11.2}, "Ni3": {"Vzz_1e21_V_per_m2": -2.01, "asymmetry": 0.35, "Vzz_axis": "at right angles to c", "isotope": "61Ni", "quadrupole_coupling_size_MHz": 7.88, "highest_NQR_line_MHz": 4.02}, "Ni4": {"Vzz_1e21_V_per_m2": -2.62, "asymmetry": 0.69, "Vzz_axis": "at right angles to c", "isotope": "61Ni", "quadrupole_coupling_size_MHz": 10.3, "highest_NQR_line_MHz": 5.51}, "Sn": {"Vzz_1e21_V_per_m2": -1.72, "asymmetry": 0.02}, "Se1": {"Vzz_1e21_V_per_m2": null}, "Se2": {"Vzz_1e21_V_per_m2": -6.95, "asymmetry": 0.05}}}, "structure": {"cell": {"a": 3.666, "c": 18.564}, "sites": [["Ni", "2a", 0, 0, 0], ["Ni", "2a", 0, 0, 0.2988], ["Ni", "4b", 0, 0.5, 0.0999], ["Ni", "4b", 0, 0.5, 0.3987], ["Sn", "2a", 0, 0, 0.4986], ["Se", "2a", 0, 0, 0.176], ["Se", "2a", 0, 0, 0.8156]], "relaxed_in": "r²SCAN", "starting_structure": "a calculated one from the Materials Project"}, "ground_state": {"method": "r²SCAN", "program": "our DFT code", "energy_above_hull_meV_per_atom": 48, "magnetic_order": "ferrimagnetic", "kind_of_order_is_decided_in_this_method": false}, "notes_on_the_results": {"notes": ["In 10²¹ V/m², Vzz comes out as +0.41 (asymmetry 0.44) at Se1. That isn't given as a value, since it changes much with the k-points.", "By Löwdin's projections, Ni1's d orbitals hold 8.96 electrons, and dxy + dx²−y² − (dxz + dyz)/2 − dz² is −0.04, with z along the axis of Vzz; Ni2's d orbitals hold 8.93 electrons, and dxy + dx²−y² − (dxz + dyz)/2 − dz² is −0.03, with z along the axis of Vzz; Ni4's d orbitals hold 8.93 electrons, and dxy + dx²−y² − (dxz + dyz)/2 − dz² is −0.09, with z along the axis of Vzz. These counts move charge from anions to cations, so they compare only between sites with like neighbours, and to about 0.03 electron. A positive imbalance makes Vzz more positive, but uneven p orbitals, which aren't counted, often outweigh it.", "At Sn and Se2, a coarser mesh of k-points may change the gradient by up to a quarter, or by 0.04 × 10²¹ V/m² where it is small.", "The gradients are those of the magnetic state, whose order, uneven filling of the orbitals or slight distortion can give a site a gradient or an asymmetry that the structure's symmetry forbids. Where it makes a site's atoms differ, the largest is given. Vzz runs from −5.73 to −5.25 at Ni2, from −2.62 to −2.52 at Ni4 and from +0.33 to +0.41 at Se1. An NQR line leaves out the hyperfine field of that order, which would split it.", "The remaining notes are on the crystal's structure and ground state.", "The magnetic order is undecided, since the lowest states are too close to rank with confidence. DFT often gives a metal weak moments that the real one lacks, so this one's may not be real."]}, "run_times": {"this_property": ["Our DFT code, r²SCAN single point with electric field gradients, 2 runs (18 atoms, spin-polarised): 6.9 min (392 k-points) and 14 min (864 k-points) on 16 vCPUs (AMD EPYC).", "Our DFT code, r²SCAN single point (18 atoms, 400 k-points, spin-polarised): 7.8 min on 16 vCPUs (AMD EPYC).", "Together these used 7.6 vCPU-hours."]}}